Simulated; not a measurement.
{"material": "LiZrSe2", "space_group": "P-3m1 (164)", "method": "Plane-wave PAW DFT in our DFT code, on a perfect, fully ordered crystal, which may really be disordered, or stable only at another pressure or temperature. The main method, r²SCAN, relaxed it at 0 K within its space group, and searched its primitive cell for a lower electronic or magnetic state. Its Fermi surface is in r²SCAN, PBEsol, LAK (the meta-GGA of Lebeda, Aschebrock and Kümmel), HSE06 and r²SCAN with spin–orbit coupling, all from that structure and any moments, with no further search. Spin–orbit coupling is left out unless it's named. The interpolated bands were cut into sheets at a row of energies, for a thermal mean at 295 K, and Chambers's formula was summed over the electrons' semiclassical orbits on them, without magnetic breakdown. Except in any section on phonons, the scattering isn't calculated. Every state is assumed to have either the same mean free path λ or the same relaxation time, whose size then cancels from the weak-field Hall coefficient.", "definitions": "The Hall tensor R is that of E = (R B) × J, and is negative for electrons. Its mean is a third of its trace. The Hall density is 1/|eR|, from that mean, and counts the carriers only for a single round pocket. ρλ is the resistivity times an equal path, and its mean is that of the mean conductivity. The Hall mobility is the size of the mean R over the mean resistivity, so in an anisotropic metal it mixes directions. It's left out where the anisotropy is extreme, or puts it above the mobility for every choice of axes. The ballistic conductance is per area of the named plane. x lies along a, y in the plane of a and b, and z at right angles to both.", "tests": "Our tests, as shares of a Hall tensor's largest component (or of 0.5e-10 m³/C, if that is more), for assumed scattering: in the main method, finer meshes and sheets moved about 4,000 metals' tensors at 0 K by a median 0.3%, about one in 100 by over 10%, and the worst by 56%. Our own sum over the triangles stands in for the orbits where the usual sheets failed, where ρλ differs over tenfold between directions, or where the tensors at 0 and 295 K lie very far apart. In PBEsol, VASP with BoltzTraP2 repeated 131 cells of up to 8 atoms within a median 2.5% for equal paths and 5% for equal times, though a tenth were over about 20% off, and the worst 73%. The finer settings moved the mean transverse magnetoresistance at 100 T nm by a median 0.3% of itself and up to 20%, where it's over 0.001%. HSE06's k-mesh is twice as coarse as the others', and neither it nor the phonons' meshes were tested.", "lab_check": "Our Hall coefficients missed their lab check, which was fixed beforehand for equal paths. In 15 nonmagnetic compounds at room temperature, two of them silicides and none an aluminide, the main method's differed from the measured ones by a median 59%, with one sign wrong, and 5 of 14 elements' signs were wrong too. For equal times the compounds' differed by 57%, with no sign wrong. With the phonons' own scattering they differed by 39%, with no sign wrong, in the 14 that gave a value. Most of the measurements are of films or were read off figures, and three doubtful ones were left out. Other studies of three of our worst misses, which we looked for only afterwards, differ from those used by up to tenfold and lie nearer to ours, so these figures may overstate our errors up to twofold.", "doubts": ["Some of these results are doubtful; see the notes after them."], "with_the_phonons'_scattering": {"method": "The linearised Boltzmann equation was solved at 295 K, at each functional's own 0 K lattice and without spin–orbit coupling, with harmonic phonons and their couplings from density-functional perturbation theory. It leaves out thermal expansion, anharmonicity, defects and all other scattering. The mean free path is ρλ over the resistivity, averaged over three axes.", "no_result": {"r²SCAN": "Its harmonic phonons have imaginary modes, of up to 9.8i meV, beside which the scattering has no converged value.", "PBEsol": "Its harmonic phonons have imaginary modes, of up to 7.7i meV, beside which the scattering has no converged value.", "RPBE": "Its harmonic phonons have imaginary modes, of up to 9.1i meV, beside which the scattering has no converged value."}}, "Hall_coefficient_at_295_K_for_assumed_scattering_1e-10_m3_C": {"r²SCAN": {"equal_mean_free_paths": {"field along a": -2.12, "field along c": -3.89, "mean": -2.71}, "equal_relaxation_times": {"field along a": -0.249, "field along c": -2.72, "mean": -1.07}}, "PBEsol": {"equal_mean_free_paths": {"field along a": -1.62, "field along c": -3.83, "mean": -2.36}, "equal_relaxation_times": {"field along a": 0.243, "field along c": -2.66, "mean": -0.724}}, "LAK": {"equal_mean_free_paths": {"field along a": -2.18, "field along c": -3.92, "mean": -2.76}, "equal_relaxation_times": {"field along a": -0.596, "field along c": -2.76, "mean": -1.32}}, "HSE06": {"equal_mean_free_paths": {"field along a": -2.09, "field along c": -4.02, "mean": -2.74}, "equal_relaxation_times": {"field along a": -0.282, "field along c": -2.9, "mean": -1.15}}, "r²SCAN with spin–orbit coupling": {"equal_mean_free_paths": {"field along a": -2.14, "field along c": -3.89, "mean": -2.72}, "equal_relaxation_times": {"field along a": -0.247, "field along c": -2.71, "mean": -1.07}}}, "its_mean_for_equal_paths": {"sign": "All 5 methods with a value have it negative, though they share that assumption.", "range_across_methods_1e-10_m3_C": 0.4, "as_percent_of_their_mean_size": 15.0}, "from_that_mean": {"r²SCAN": {"sign": "as of electrons", "Hall_density_1e22_per_cm3": 2.3, "Hall_density_per_atom": 0.466, "Hall_mobility_for_each_nm_of_path_cm2_V_s": 1.53}, "PBEsol": {"sign": "as of electrons", "Hall_density_1e22_per_cm3": 2.65, "Hall_density_per_atom": 0.535, "Hall_mobility_for_each_nm_of_path_cm2_V_s": 1.35}, "LAK": {"sign": "as of electrons", "Hall_density_1e22_per_cm3": 2.26, "Hall_density_per_atom": 0.457, "Hall_mobility_for_each_nm_of_path_cm2_V_s": 1.55}, "HSE06": {"sign": "as of electrons", "Hall_density_1e22_per_cm3": 2.28, "Hall_density_per_atom": 0.462, "Hall_mobility_for_each_nm_of_path_cm2_V_s": 1.52}, "r²SCAN with spin–orbit coupling": {"sign": "as of electrons", "Hall_density_1e22_per_cm3": 2.29, "Hall_density_per_atom": 0.464, "Hall_mobility_for_each_nm_of_path_cm2_V_s": 1.54}}, "by_band_in_r²SCAN_for_equal_paths": {"about": "The bands near the Fermi level, upwards in energy, but for those with next to no part. Two that a screw axis sticks together on a face of the zone count as one.", "bands": [{"percent_of_the_conductivity": 100.0, "part_of_the_mean_Hall_coefficient_1e-10_m3_C": -2.71}]}, "magnetoresistance": {"about": "The rise of the resistivity in a field, in % and to no finer than 0.001, for equal paths. It depends only on the field times the path. A mean is over fields and currents along x, y and z. These values have no lab check.", "transverse_mean": {"r²SCAN": {"100 T nm": 0.33, "1000 T nm": 18.0}, "PBEsol": {"100 T nm": 0.38, "1000 T nm": 18.0}, "LAK": {"100 T nm": 0.29, "1000 T nm": 18.0}, "HSE06": {"100 T nm": 0.27, "1000 T nm": 17.0}, "r²SCAN with spin–orbit coupling": {"100 T nm": 0.34, "1000 T nm": 18.0}}, "longitudinal_mean": {"r²SCAN": {"100 T nm": 0.12, "1000 T nm": 8.7}, "PBEsol": {"100 T nm": 0.14, "1000 T nm": 9.2}, "LAK": {"100 T nm": 0.11, "1000 T nm": 8.5}, "HSE06": {"100 T nm": 0.11, "1000 T nm": 8.8}, "r²SCAN with spin–orbit coupling": {"100 T nm": 0.12, "1000 T nm": 8.7}}, "in_r²SCAN_at_100_T_nm": {"field along x": {"current along x": 0.027, "current along y": 0.032, "current along z": 0.81}, "field along y": {"current along x": 0.032, "current along y": 0.027, "current along z": 0.81}, "field along z": {"current along x": 0.15, "current along y": 0.15, "current along z": 0.3}}}, "Fermi_surface": {"r²SCAN": {"rho_lambda_1e-16_ohm_m2": {"along a": 12.6, "along c": 92.1, "mean": 17.7}, "mean_speed_1e5_m_s": 5.8, "ballistic_conductance_1e15_S_m2": {"(0001)": 0.187, "(10-10)": 0.523, "(11-20)": 0.521, "(10-11)": 0.469}}, "PBEsol": {"rho_lambda_1e-16_ohm_m2": {"along a": 12.6, "along c": 72.7, "mean": 17.4}, "mean_speed_1e5_m_s": 5.65, "ballistic_conductance_1e15_S_m2": {"(0001)": 0.209, "(10-10)": 0.525, "(11-20)": 0.524, "(10-11)": 0.471}}, "LAK": {"rho_lambda_1e-16_ohm_m2": {"along a": 12.6, "along c": 102.0, "mean": 17.8}, "mean_speed_1e5_m_s": 5.81, "ballistic_conductance_1e15_S_m2": {"(0001)": 0.179, "(10-10)": 0.521, "(11-20)": 0.52, "(10-11)": 0.468}}, "HSE06": {"rho_lambda_1e-16_ohm_m2": {"along a": 12.7, "along c": 111.0, "mean": 18.0}, "mean_speed_1e5_m_s": 6.86, "ballistic_conductance_1e15_S_m2": {"(0001)": 0.171, "(10-10)": 0.517, "(11-20)": 0.515, "(10-11)": 0.464}}, "r²SCAN with spin–orbit coupling": {"rho_lambda_1e-16_ohm_m2": {"along a": 12.6, "along c": 91.7, "mean": 17.7}, "mean_speed_1e5_m_s": 5.78, "ballistic_conductance_1e15_S_m2": {"(0001)": 0.187, "(10-10)": 0.523, "(11-20)": 0.521, "(10-11)": 0.469}}}, "at_0_K": {"Hall_coefficient_1e-10_m3_C": {"r²SCAN": {"equal_mean_free_paths": {"field along a": -2.29, "field along c": -3.9, "mean": -2.82}, "equal_relaxation_times": {"field along a": -0.358, "field along c": -2.71, "mean": -1.14}}}, "largest_change_of_a_component_with_finer_meshes_and_sheets_in_r²SCAN": {"equal_mean_free_paths": {"1e-10_m3_C": 0.015, "percent_of_the_largest_component": 0.4}, "equal_relaxation_times": {"1e-10_m3_C": 0.012, "percent_of_the_largest_component": 0.4}}}, "copper_calculated_likewise": {"Hall_coefficient_at_295_K_1e-10_m3_C": {"with_the_phonons'_scattering": {"r²SCAN": -0.399, "PBEsol": -0.389, "RPBE": -0.477}, "equal_mean_free_paths": {"r²SCAN": -0.357, "PBEsol": -0.358, "LAK": -0.35, "HSE06": -0.375}, "equal_relaxation_times": {"r²SCAN": -0.452, "PBEsol": -0.453, "LAK": -0.444, "HSE06": -0.472}}, "transverse_magnetoresistance_at_100_T_nm_percent": {"r²SCAN": 0.027, "PBEsol": 0.027, "LAK": 0.027, "HSE06": 0.028}}, "structure_in_r²SCAN": {"conventional_cell": {"lengths_A": [3.7443, 3.7443, 6.6672], "angles_deg": [90.0, 90.0, 120.0]}, "primitive_vectors_A": [[3.7443, 0.0, 0.0], [-1.8721, 3.2426, 0.0], [0.0, 0.0, 6.6672]], "fractional_sites": [["Li", 0.0, 0.0, 0.0], ["Zr", 0.0, 0.0, 0.5], ["Se", 0.3333, 0.6667, 0.2496], ["Se", 0.6667, 0.3333, 0.7504]]}, "notes_on_the_results": {"doubts": ["Its lattice has imaginary harmonic phonons at 295 K in r²SCAN, PBEsol and RPBE, of up to 9.8i meV. Whether the real crystal keeps this structure wasn't calculated. In r²SCAN and RPBE the program warned that its phonons hadn't converged with their meshes.", "In r²SCAN its ρλ differs 7.3-fold between directions, so a polycrystal's Hall coefficient can lie far from this mean."]}, "run_times": ["r²SCAN relaxation of the crystal, with a search for lower electronic states, in our DFT code (4 atoms): 63 s on 32 vCPUs (AMD EPYC 9755).", "r²SCAN Fermi sheets at 295 K, with their orbits in a magnetic field, in our DFT code (4 atoms): 16 s on 16 vCPUs (AMD EPYC).", "r²SCAN Fermi sheets at 0 K, with their orbits in a magnetic field, in our DFT code, 2 runs (4 atoms): 26 to 61 s each on 16 vCPUs (Intel Xeon).", "PBEsol Fermi sheets at 295 K, with their orbits in a magnetic field, in our DFT code (4 atoms): 35 s on 16 vCPUs (Intel Xeon).", "LAK Fermi sheets at 295 K, with their orbits in a magnetic field, in our DFT code (4 atoms): 41 s on 16 vCPUs (Intel Xeon).", "HSE06 Fermi sheets at 295 K, with their orbits in a magnetic field, in our DFT code (4 atoms): 27 s on 16 vCPUs (Intel Xeon).", "r²SCAN with spin–orbit coupling Fermi sheets at 295 K, with their orbits in a magnetic field, in our DFT code (4 atoms): 79 s on 16 vCPUs (Intel Xeon).", "r²SCAN phonons and their Hall coefficient, in our DFT code (4 atoms): 517 s on 32 vCPUs (AMD EPYC).", "PBEsol relaxation of the crystal, with a search for lower electronic states, in our DFT code (4 atoms): 49 s on 32 vCPUs (AMD EPYC 9755).", "PBEsol phonons and their Hall coefficient, in our DFT code (4 atoms): 595 s on 32 vCPUs (Intel Xeon).", "RPBE relaxation of the crystal, with a search for lower electronic states, in our DFT code (4 atoms): 41 s on 32 vCPUs (Intel Xeon).", "RPBE phonons and their Hall coefficient, in our DFT code (4 atoms): 792 s on 32 vCPUs (AMD EPYC 9755)."]}